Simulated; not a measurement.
{"formula": "Mn3B7O13Br", "space_group": "F-43c", "property": "piezoelectric response", "method": {"name": "r²SCAN+U (U = 1.7 eV on Mn), from the Berry phases and stresses of strained cells, the Born charges and the vibrations at Γ, at 0 K", "program": "dft", "known_error": "In our tests of r²SCAN on three crystals like wurtzite, d₃₃ was 2 to 20% from the measured one, and a soft crystal's coefficients, or those whose electrons' and atoms' parts largely cancel, can be much further off; none of those tests was on a magnet."}, "notes": ["The remaining notes are on the crystal's structure and ground state.", "A real form can lie above another if it is made at high pressure or temperature. DFT can also misrank two forms, as r²SCAN puts rutile above anatase, and hcp Co above bcc.", "In our tests on oxides of divalent Mn or Ni, the gap in r²SCAN with a U was mostly too narrow, by up to 1.8 eV.", "r²SCAN+U can choose the wrong magnetic order, or give one to a crystal that really has none."], "values": {"largest_longitudinal_e_C_per_m2": null, "largest_longitudinal_d_pC_per_N": null, "largest_shear_d_pC_per_N": null, "size_of_hydrostatic_d_pC_per_N": null, "largest_longitudinal_g_mV_m_per_N": null, "largest_thickness_coupling_k2_percent": null, "largest_shear_thickness_coupling_k2_percent": null, "largest_clamped_film_e31f_C_per_m2": null, "largest_harvesting_figure_GPa": null, "e_C_per_m2": null, "d_pC_per_N": null}, "structure": {"cell": {"a": 12.272}, "sites": [["Mn", "24c", 0, 0.25, 0.25], ["B", "24d", 0.25, 0, 0], ["B", "32e", 0.0796, 0.0796, 0.0796], ["O", "8a", 0, 0, 0], ["O", "96h", 0.0219, 0.0943, 0.1799], ["Br", "8b", 0.25, 0.25, 0.25]], "relaxed_in": "r²SCAN+U (U = 1.7 eV on Mn)", "starting_structure": "a calculated one from the Materials Project"}, "ground_state": {"method": "r²SCAN+U", "program": "dft", "energy_above_hull_meV_per_atom": 8, "magnetic_order": "antiferromagnetic"}, "notes_on_the_results": {"notes": ["No reliable coefficients were found. A vibration at Γ is imaginary, at 46i cm⁻¹, so in r²SCAN+U the crystal would distort, unless zero-point motion or heat holds it. The response to a strain is given only at a minimum. That vibration's kinetic energy is 81% Mn and 15% Br. Moving the atoms along the vibration at 46i cm⁻¹ would lower the space group to R3c or Iba2, or further, depending on how its components are combined.", "The remaining notes are on the crystal's structure and ground state.", "The crystal lies 8 meV per atom above another structure of this formula, one from the Materials Project in space group Pca2_1."]}, "run_times": {"this_property": ["r²SCAN+U finite-difference Γ-point phonons with their ground state (48 atoms, 3×3×3 k-mesh, spin-polarised): 26 min on 16 vCPUs (AMD EPYC).", "r²SCAN+U single point with Berry-phase polarisation, 49 runs (48 atoms, 3×3×3 k-mesh, spin-polarised): 11 to 35 s each on 16 vCPUs (AMD EPYC), summing to 24 min.", "HSE06 single point (48 atoms, 2×2×2 k-mesh, spin-polarised): 46 s on 16 vCPUs (AMD EPYC).", "HSE06 DFPT permittivity and Born charges with their ground state (48 atoms, 2×2×2 k-mesh, further k-points of its own for the field's response, spin-polarised): 13 min on 32 vCPUs (AMD EPYC).", "Together these used 20 vCPU-hours."]}}